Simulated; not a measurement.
{"formula": "Ca4O3(OH)2", "space_group": "P-3m1", "property": "one free layer's structure and bands, and the energy to peel it off the crystal", "method": {"name": "r²SCAN+rVV10, with HSE06 for the gap that is marked so", "program": "dft", "known_error": "In our tests its exfoliation energies lay within the wide scatter of measurements for three crystals and 35% under the one measurement for a fourth, the gaps of 11 monolayers were on average a fifth narrower than tunnelling spectra give on a substrate (which itself narrows them), and the ionisation energies of three dichalcogenides were within 0.15 eV of the usual values on a substrate, so that with the narrow gaps their affinities came out 0.4 to 0.6 eV too large, while wide-gap BN's ionisation energy was 1.5 eV too small. Those tests were all without HSE06."}, "notes": ["The layers touch through hydrogen atoms and may be held by hydrogen bonds, which hold none of the crystals in our tests.", "The layer's values leave out spin–orbit coupling.", "The shortest contact between the crystal's layers is H–H.", "The layer was relaxed with about 14 Å of vacuum between its images, keeping its symmetry, and wasn't tested for distortions or unstable vibrations. Its cell is converged to about 0.3% by its stress, with any steps made between relaxations in fixed cells.", "The space group and the ground state are the bulk crystal's, as are the sizes of the errors in the later notes, though their warnings about the method hold for the layer too.", "The remaining notes are on the crystal's structure and ground state.", "The gap in r²SCAN+rVV10 is typically 20 to 30% too narrow, by our tests."], "caution": "Some of these results are doubtful; see the notes after them.", "structure": {"free_layer": {"layer_group_in_its_standard_setting": "p-3m1", "cell": {"a": 3.429, "b": 3.429, "gamma": 120.0}, "columns": ["element", "x", "y", "height_Å"], "atoms": [["Ca", 0.0, 0.0, -4.118], ["Ca", 0.3333, 0.6667, -1.368], ["Ca", 0.6667, 0.3333, 1.368], ["Ca", 0.0, 0.0, 4.118], ["O", 0.3333, 0.6667, -5.302], ["O", 0.6667, 0.3333, -2.738], ["O", 0.0, 0.0, 0.0], ["O", 0.3333, 0.6667, 2.738], ["O", 0.6667, 0.3333, 5.302], ["H", 0.3333, 0.6667, -6.259], ["H", 0.6667, 0.3333, 6.259]], "relaxed_in": "r²SCAN+rVV10"}, "bulk_crystal": {"cell": {"a": 3.429, "c": 13.079}, "sites": [["Ca", "2c", 0, 0, 0.3146], ["Ca", "2d", "1/3", "2/3", 0.1046], ["O", "1a", 0, 0, 0], ["O", "2d", "1/3", "2/3", 0.4058], ["O", "2d", "1/3", "2/3", 0.7907], ["H", "2d", "1/3", "2/3", 0.4795]], "relaxed_in": "r²SCAN+rVV10", "starting_structure": "a calculated one, made by putting other elements into a structure from the Materials Project or the Crystallography Open Database and relaxing it with the learned potential PET-OMat"}}, "values": {"exfoliation_energy_meV_per_Å2": 35.6, "exfoliation_energy_meV_per_atom": 33, "layer_band_gap_eV": 3.74, "layer_gap_is_direct": true, "layer_valence_top_at": "Γ", "layer_conduction_bottom_at": "Γ", "layer_band_gap_hse06_eV": 4.31, "layer_ionisation_energy_eV": 4.34, "layer_electron_affinity_eV": 0.59, "layer_magnetic_order": "none", "layer_thickness_between_outermost_nuclei_Å": 12.52, "layer_strain_when_freed_percent": 0.0, "layer_spacing_in_the_crystal_Å": 13.08, "shortest_contact_between_layers_Å": 2.05}, "ground_state": {"method": "r²SCAN+rVV10", "program": "dft", "energy_above_hull_meV_per_atom": 11, "magnetic_order": "none"}, "notes_on_the_results": {"notes": ["Where the edges lie is less sure than the gap, since other valleys may come close.", "In HSE06, by the DFT code, at the same positions and without spin–orbit coupling, the layer's gap is 4.31 eV, direct or nearly so. The crystal's gap in HSE06 is 5.79 eV.", "The lowest empty level lies so near the vacuum's that it may be a diffuse state, which spreads out from the layer's faces. Its depth, and so the gap and the affinity, can depend much on the functional."]}, "run_times": {"this_property": ["r²SCAN+rVV10 single point, 6 runs (11 atoms): from 9 s to 10 s (both of those: 147 k-points) on 4 vCPUs (Intel Xeon), summing to 57 s.", "r²SCAN+rVV10 single point (11 atoms, 147 k-points): 7 s on 16 vCPUs (Intel Xeon).", "r²SCAN+rVV10 relaxation in a fixed cell, 2 runs (11 atoms, 49 k-points, cell with vacuum, 4 steps): 15 to 16 s each on 4 vCPUs (Intel Xeon).", "r²SCAN+rVV10 relaxation in a fixed cell (11 atoms, 147 k-points, 4 steps): 9 s on 16 vCPUs (Intel Xeon).", "r²SCAN+rVV10 single point with band energies, 2 runs (11 atoms, 49 k-points, cell with vacuum): 8 s (bands at 8 k-points) and 17 s (bands at 38 k-points) on 4 vCPUs (Intel Xeon).", "HSE06 single point with band energies (11 atoms, 36 k-points, bands at 1 k-point, cell with vacuum): 19 s on 16 vCPUs (Intel Xeon).", "HSE06 single point (11 atoms, 72 k-points): 10 s on 16 vCPUs (Intel Xeon).", "Together these used 20 vCPU-minutes."]}}